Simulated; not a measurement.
{"material": "amorphous SiO₂/largely crystalline HfO₂ with an oxide layer of 50% Eu and 50% Lu, at 10.9×10¹⁴ cations/cm²", "family": "thinner and thicker dipole layers between amorphous silica and largely crystalline hafnia", "design": {"dopant": "Eu", "codopant": "Lu", "share": 50, "cations": 12}, "added_cations_1e14_per_cm2": {"Eu": 5.44, "Lu": 5.44}, "method": "Learned potentials made this structure. NEP89 quenched the two films, and PET-MAD relaxed them, and then, with every mass set to 25 u, melted the middle of the stack at 5000 K, held it at 3200 K for 4.5 ps, cooled it to 1400 K in 9 ps and then to 100 K, and relaxed it. r²SCAN in VASP at 420 eV (PAW, Γ point, dipole correction) then relaxed it for up to 12 steps, towards 0.12 eV/Å. Atoms tagged 0 stayed where the potentials put them, and those tagged 2 moved as one body. A threshold shift is the vacuum step of a blank, which is the same stack with a layer of HfO₂, less this stack's. The learned potential is poor for open 4f shells, so it melted Y in place of Eu, and only the DFT relaxation tells the two apart. There Eu is trivalent, with its 4f electrons held in the core, so their levels are left out of the gap. Our DFT code has no PAW file of Eu, Gd or Yb with 4f in the core, so VASP calculated these cells. The undoped ones are our DFT code's. The blank's layer has as many cations as this one. What HSE06 adds to the blank is taken from a blank with eight. No cell was tested for whether bonds still join the silica to the hafnia.", "check_against_measurements": "At this dose the method failed its check. With La, Al and Y, mean shifts from the blank were 0.37 V off, where predicting no shift gives 0.29, though the three came out in the measured order. From the stack with no layer, which wasn't the check's zero, they were 0.20 V off. The measured values were interpolated or scaled from other doses, and the other elements and quantities are unchecked at this one. No measured shift was compared for Eu. No measured shift was compared for Lu.", "limits": "There is no silicon channel, gate metal or fixed charge, and the layer was put at the interface by hand. The potentials have no explicit long-range electrostatics. PET-MAD's energies favour large dipoles more than r²SCAN's do, so it probably exaggerates differences between layers. The slab's free faces can set its gap. The melt's height is fixed by an assumed volume for each oxide, which the added thickness mostly repeats.", "note": "This is one small glass. Its step scatters from glass to glass by 0.6 to 1.2 V, depending on the layer, so only the mean of many is a prediction. A state's shares are of its weight inside VASP's PAW spheres, and another division would give other shares.", "zero_of_the_shifts": "The blank only adds HfO₂ to HfO₂, which should shift nothing, yet its vacuum step lies 0.41 ± 0.05 V from that of the stack with no layer, for an unknown cause. So the zero of these shifts is unsure by about that much, and those from the blank were mostly more negative than the measured ones.", "threshold_shift_of_all_cells_V": {"mean": -0.545, "standard_error": 0.083, "cells": 128, "mean_from_the_stack_with_no_layer": -0.135}, "r2SCAN": {"vacuum_step_hafnia_less_silica_eV": -0.516, "slab_gap_eV": 3.652, "highest_filled_state_shares": {"O": 0.88, "Si": 0.0, "Hf": 0.02, "Eu": 0.06, "Lu": 0.04}, "lowest_empty_state_shares": {"O": 0.6, "Si": 0.34, "Hf": 0.0, "Eu": 0.05, "Lu": 0.0}, "threshold_shift_V": -1.374, "largest_force_left_eV_per_angstrom": 0.378, "dopants": {"Eu": {"effective_coordination_number": 5.44, "oxygen_bond_angstrom": 2.33, "share_of_its_oxygens_on_Si": 0.37, "share_of_its_oxygens_on_Hf": 0.53}, "Lu": {"effective_coordination_number": 5.27, "oxygen_bond_angstrom": 2.214, "share_of_its_oxygens_on_Si": 0.25, "share_of_its_oxygens_on_Hf": 0.58}}, "Si_O_Si_bridges": 41, "oxygens_on_one_Si": 13, "O_O_bonds": 0}, "structure_from_the_learned_potentials": {"cell_angstrom": [10.5, 10.5, 31.0], "elements": "O Si O O O O O O Si Si O O O Si O O O Si O O Si O O O Si Si O Si Si Si Si O O O O O O Si Si O Si O Si O O O O O Si Si O O O Si O O O Si O O Si O Si O O Si Si O O O O O Hf O O O Hf O O O O O O O O O Hf O Hf O O O O O O O Hf O O O O O Hf O Hf O O O Hf O Hf Hf Hf O O O Hf O Hf Hf O O O Hf Hf O Hf O Hf O O Hf O O O Hf O Hf Hf Hf O Hf O O O O O O O O Eu Eu O Eu Eu O Eu Lu Lu O Lu O O Lu O O O O Eu Lu Lu O O O", "tags": "110000110001111101010001101100011000100010010101110001001001010101101000212111222211222212122122111221111212222212121111211221222122111112122111111111111111111111111111111111", "positions_angstrom": [[0.127, 2.162, 10.65], [0.43, 1.589, 9.264], [7.84, 9.416, 5.94], [8.157, 5.403, 7.729], [1.144, 0.239, 6.187], [3.814, 4.537, 5.927], [7.815, 9.361, 10.302], [6.741, 1.06, 10.074], [5.002, 1.686, 6.462], [2.759, 5.348, 6.89], [5.724, 2.92, 5.717], [2.506, 9.427, 11.449], [5.05, 9.661, 10.58], [4.095, 9.575, 11.914], [9.308, 4.997, 10.056], [4.638, 8.237, 12.702], [7.448, 3.324, 9.238], [0.981, 8.964, 11.862], [1.737, 1.59, 8.309], [5.682, 8.981, 15.048], [8.158, 5.497, 6.102], [0.932, 2.723, 5.989], [3.029, 6.828, 6.308], [0.402, 4.835, 12.149], [4.436, 4.267, 11.148], [9.995, 9.21, 8.992], [10.454, 8.744, 10.541], [1.882, 4.301, 12.531], [6.322, 9.556, 6.506], [4.019, 7.942, 6.924], [8.679, 4.283, 8.78], [5.064, 5.577, 10.33], [2.811, 4.302, 11.18], [1.177, 5.092, 6.789], [6.14, 9.698, 8.124], [0.122, 8.522, 5.944], [1.98, 2.93, 13.339], [4.744, 5.787, 8.786], [5.435, 4.437, 6.171], [9.903, 0.354, 9.042], [9.357, 5.035, 11.699], [5.652, 0.36, 5.846], [0.051, 3.935, 6.567], [6.976, 2.721, 14.114], [9.838, 3.474, 7.961], [4.945, 3.015, 10.239], [8.956, 8.503, 7.98], [4.238, 0.296, 12.994], [1.963, 6.887, 14.12], [6.124, 2.391, 9.369], [4.578, 7.365, 8.361], [5.369, 8.294, 6.092], [9.338, 4.465, 5.613], [4.842, 7.813, 14.288], [8.583, 6.984, 5.702], [2.973, 9.179, 6.834], [0.099, 10.073, 12.626], [1.333, 9.26, 6.791], [5.412, 1.902, 8.008], [4.995, 4.176, 12.603], [9.041, 8.372, 6.358], [5.853, 6.532, 14.252], [1.845, 1.586, 6.689], [8.718, 6.379, 12.281], [5.596, 4.886, 7.733], [8.507, 3.07, 13.709], [6.432, 9.943, 9.74], [3.397, 1.702, 6.28], [8.82, 7.59, 15.161], [3.217, 5.222, 8.473], [0.969, 8.95, 8.347], [6.674, 5.241, 5.472], [6.41, 7.814, 25.101], [2.839, 3.616, 18.552], [10.366, 6.075, 25.475], [8.66, 8.216, 19.192], [7.71, 1.383, 17.621], [0.457, 8.562, 20.39], [2.308, 9.571, 25.522], [5.113, 9.563, 25.471], [2.626, 4.316, 23.698], [10.407, 4.327, 23.511], [6.202, 9.903, 21.205], [8.939, 2.448, 21.916], [2.308, 6.066, 25.516], [7.882, 0.817, 23.71], [6.408, 0.814, 25.098], [7.554, 9.568, 25.528], [9.703, 4.15, 21.198], [10.413, 0.818, 23.514], [2.254, 8.6, 18.071], [10.358, 2.579, 25.465], [2.632, 0.816, 23.707], [4.284, 8.176, 19.733], [5.163, 7.808, 23.513], [7.885, 7.821, 23.717], [1.738, 10.39, 17.024], [10.032, 9.67, 17.171], [3.714, 9.559, 21.853], [5.156, 4.313, 23.505], [2.302, 2.57, 25.517], [0.999, 0.737, 18.823], [4.576, 0.857, 21.144], [9.449, 6.045, 21.867], [10.007, 9.873, 19.142], [10.415, 7.832, 23.522], [6.331, 2.794, 17.596], [7.879, 4.322, 23.705], [3.746, 6.065, 23.988], [7.549, 2.568, 25.516], [8.997, 6.071, 24.001], [1.159, 4.32, 25.095], [5.209, 8.004, 21.449], [5.162, 0.81, 23.51], [3.895, 6.167, 21.74], [5.111, 6.059, 25.467], [8.716, 7.721, 21.093], [8.075, 4.396, 20.171], [0.779, 2.841, 18.16], [7.764, 0.781, 21.398], [5.107, 2.566, 25.464], [2.501, 5.48, 13.526], [5.004, 4.625, 19.751], [1.164, 7.821, 25.105], [1.159, 0.82, 25.099], [6.866, 6.916, 21.184], [3.748, 9.567, 23.993], [7.554, 6.064, 25.526], [8.992, 2.571, 23.991], [5.815, 7.278, 17.64], [10.364, 9.579, 25.486], [3.743, 2.567, 23.987], [0.813, 3.709, 20.142], [3.651, 2.733, 21.614], [2.256, 6.068, 19.398], [9.667, 5.642, 15.915], [6.731, 10.068, 17.863], [6.404, 4.315, 25.093], [2.298, 7.938, 19.922], [9.001, 9.571, 24.005], [2.633, 7.819, 23.71], [3.123, 4.379, 20.414], [8.552, 0.714, 19.565], [6.257, 2.087, 21.226], [4.474, 4.743, 16.637], [1.304, 10.39, 15.098], [3.314, 7.538, 14.849], [9.088, 4.223, 14.721], [7.841, 0.638, 15.779], [8.176, 5.831, 17.172], [8.894, 0.502, 11.584], [9.617, 10.273, 14.759], [4.571, 2.126, 15.193], [7.708, 8.14, 17.133], [5.373, 4.174, 14.607], [3.693, 0.056, 16.683], [6.305, 4.34, 21.434], [4.814, 9.272, 17.965], [2.768, 1.337, 14.344], [9.316, 1.683, 13.561], [4.174, 2.216, 17.411], [4.333, 0.784, 19.221], [1.046, 6.568, 15.427], [6.169, 0.59, 14.411], [1.953, 1.981, 16.694], [8.832, 9.566, 21.854], [7.792, 9.875, 13.234], [8.498, 3.731, 12.204], [2.537, 5.632, 17.199], [6.202, 5.164, 17.975], [7.612, 7.672, 13.42], [0.555, 4.671, 17.148], [9.461, 2.356, 17.605], [1.233, 7.745, 12.941]]}, "structure_after_r2SCAN": {"cell_angstrom": [10.5, 10.5, 31.0], "elements": "O Si O O O O O O Si Si O O O Si O O O Si O O Si O O O Si Si O Si Si Si Si O O O O O O Si Si O Si O Si O O O O O Si Si O O O Si O O O Si O O Si O Si O O Si Si O O O O O Hf O O O Hf O O O O O O O O O Hf O Hf O O O O O O O Hf O O O O O Hf O Hf O O O Hf O Hf Hf Hf O O O Hf O Hf Hf O O O Hf Hf O Hf O Hf O O Hf O O O Hf O Hf Hf Hf O Hf O O O O O O O O Eu Eu O Eu Eu O Eu Lu Lu O Lu O O Lu O O O O Eu Lu Lu O O O", "tags": "110000110001111101010001101100011000100010010101110001001001010101101000212111222211222212122122111221111212222212121111211221222122111112122111111111111111111111111111111111", "positions_angstrom": [[0.111, 2.238, 10.618], [0.444, 1.584, 9.278], [7.84, 9.416, 5.94], [8.157, 5.403, 7.729], [1.144, 0.239, 6.187], [3.814, 4.537, 5.927], [7.627, 9.257, 10.432], [6.746, 1.047, 10.032], [5.002, 1.686, 6.462], [2.759, 5.348, 6.89], [5.724, 2.92, 5.717], [2.35, 9.638, 11.331], [4.883, 9.785, 10.477], [3.933, 9.735, 11.814], [9.311, 5.036, 10.014], [4.443, 8.398, 12.62], [7.448, 3.324, 9.238], [0.874, 9.021, 11.745], [1.737, 1.59, 8.309], [5.432, 9.173, 15.021], [8.158, 5.497, 6.102], [0.932, 2.723, 5.989], [3.029, 6.828, 6.308], [0.368, 4.918, 12.086], [4.451, 4.307, 11.178], [9.995, 9.21, 8.992], [10.399, 8.618, 10.46], [1.832, 4.35, 12.488], [6.322, 9.556, 6.506], [4.019, 7.942, 6.924], [8.679, 4.283, 8.78], [5.081, 5.59, 10.32], [2.827, 4.347, 11.183], [1.177, 5.092, 6.789], [6.14, 9.698, 8.124], [0.122, 8.522, 5.944], [1.846, 2.961, 13.236], [4.744, 5.787, 8.786], [5.435, 4.437, 6.171], [9.903, 0.354, 9.042], [9.322, 5.056, 11.646], [5.652, 0.36, 5.846], [0.051, 3.935, 6.567], [6.939, 2.643, 13.958], [9.838, 3.474, 7.961], [4.97, 3.03, 10.283], [8.956, 8.503, 7.98], [4.117, 0.451, 12.876], [1.864, 6.974, 13.988], [6.115, 2.4, 9.371], [4.578, 7.365, 8.361], [5.369, 8.294, 6.092], [9.338, 4.465, 5.613], [4.727, 7.968, 14.196], [8.583, 6.984, 5.702], [2.973, 9.179, 6.834], [-0.121, 10.05, 12.47], [1.333, 9.26, 6.791], [5.412, 1.902, 8.008], [5.028, 4.308, 12.623], [9.041, 8.372, 6.358], [5.845, 6.796, 14.075], [1.845, 1.586, 6.689], [8.628, 6.378, 12.207], [5.596, 4.886, 7.733], [8.457, 3.123, 13.654], [6.344, 9.929, 9.754], [3.397, 1.702, 6.28], [8.655, 7.898, 14.822], [3.217, 5.222, 8.473], [0.969, 8.95, 8.347], [6.674, 5.241, 5.472], [5.697, 8.116, 24.645], [2.457, 3.925, 18.275], [9.654, 6.377, 25.018], [8.372, 8.598, 18.812], [7.41, 1.597, 17.374], [0.08, 8.808, 20.2], [1.596, 9.873, 25.066], [4.4, 9.865, 25.015], [1.914, 4.618, 23.242], [9.695, 4.629, 23.055], [5.62, 10.247, 20.918], [8.156, 2.859, 21.464], [1.596, 6.368, 25.06], [7.17, 1.119, 23.254], [5.696, 1.116, 24.642], [6.842, 9.87, 25.072], [9.136, 4.449, 20.705], [9.701, 1.12, 23.058], [1.981, 9.121, 18.148], [9.646, 2.88, 25.009], [1.92, 1.118, 23.25], [3.986, 8.287, 19.444], [4.451, 8.11, 23.057], [7.173, 8.123, 23.261], [1.534, 10.715, 16.893], [9.963, 9.919, 16.972], [3.047, 9.788, 21.362], [4.443, 4.615, 23.049], [1.59, 2.872, 25.06], [0.66, 1.148, 18.63], [3.931, 1.15, 20.762], [8.88, 6.27, 21.433], [9.807, 10.18, 18.898], [9.703, 8.134, 23.066], [6.1, 3.061, 17.312], [7.167, 4.624, 23.249], [3.034, 6.367, 23.532], [6.837, 2.87, 25.06], [8.285, 6.373, 23.545], [0.446, 4.622, 24.638], [4.952, 8.394, 21.086], [4.449, 1.112, 23.054], [2.979, 6.548, 21.352], [4.399, 6.361, 25.01], [8.459, 8.05, 20.677], [7.538, 4.75, 19.602], [0.454, 3.134, 17.828], [7.225, 1.049, 20.934], [4.395, 2.868, 25.008], [2.394, 5.521, 13.521], [4.504, 5.035, 19.536], [0.452, 8.123, 24.648], [0.447, 1.122, 24.643], [6.538, 7.341, 20.713], [3.036, 9.869, 23.537], [6.842, 6.366, 25.07], [8.28, 2.873, 23.535], [5.438, 7.537, 17.366], [9.652, 9.881, 25.029], [3.03, 2.869, 23.531], [0.323, 4.044, 19.798], [3.071, 2.991, 21.27], [1.804, 6.404, 19.04], [9.382, 5.944, 15.663], [6.231, 10.425, 17.783], [5.692, 4.617, 24.637], [2.021, 8.161, 19.95], [8.289, 9.873, 23.549], [1.921, 8.121, 23.254], [2.589, 4.774, 20.117], [8.249, 0.978, 19.246], [5.663, 2.263, 20.649], [4.325, 4.887, 16.523], [1.192, 10.52, 14.947], [3.218, 7.574, 14.768], [8.788, 4.421, 14.59], [7.598, 0.516, 15.703], [7.825, 6.151, 16.816], [8.715, 0.766, 11.573], [9.504, 10.235, 14.676], [4.472, 2.334, 15.036], [7.276, 8.53, 16.749], [5.537, 4.32, 14.658], [3.449, 0.314, 16.336], [5.865, 4.404, 21.087], [4.39, 9.508, 17.723], [2.676, 1.437, 14.286], [9.344, 1.785, 13.593], [3.927, 2.57, 17.161], [3.75, 1.087, 18.86], [0.816, 6.822, 15.207], [5.983, 0.697, 14.282], [1.723, 2.263, 16.447], [8.237, 9.863, 21.456], [7.518, 10.086, 13.097], [8.508, 3.692, 12.099], [2.33, 5.89, 16.917], [5.974, 5.512, 17.896], [7.498, 7.861, 13.032], [0.198, 4.964, 16.875], [9.162, 2.556, 17.259], [1.252, 7.791, 12.737]]}, "run_times": ["melt and quench of 2 cells with the learned potential PET-MAD, 64 runs (174 atoms): 2,977 to 5,186 s each on 4 vCPUs (AMD EPYC, Intel Xeon).", "r²SCAN relaxation in VASP, 128 runs (174 atoms): 2,202 to 7,858 s each on 16 vCPUs (AMD EPYC, Intel Xeon).", "HSE06 single point in VASP, 4 runs (174 atoms): 1,638 to 2,605 s each on 16 vCPUs (AMD EPYC, Intel Xeon)."]}